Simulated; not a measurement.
{"formula": "Cs2K3AuP2", "space_group": "P6_3/mmc", "property": "refractive index and optical absorption", "method": {"name": "r²SCAN+rVV10 by independent particles, moved to HSE06's gap, without excitons, local fields, phonons or spin–orbit coupling", "program": "dft", "known_error": "In our tests on 54 crystals with direct gaps over 1.2 eV, it missed the refractive index measured below the gap by 3% on average, while Abbe numbers were about a quarter too high, and absorption near the edge was often only half the measured."}, "notes": ["If p, d or f levels of Au form a band edge, spin–orbit coupling mixes them, which can brighten a weak or forbidden transition, though not one that parity forbids.", "The onsets share the error of HSE06's gap. In our tests on 150 semiconductors to which it gave 1 to 4 eV, HSE06 missed the measured gap by 0.3 eV on average, and was up to about 1 eV too narrow in ionic ones."], "caution": "Some of these results are doubtful; see the notes after them.", "values": {"refractive_index_at_long_wavelengths": 2.51, "electronic_permittivity": 6.32, "refractive_index_at_589_nm": 2.64, "refractive_index_at_589_nm_by_polarisation": {"across c": 2.49, "along c": 3.07}, "birefringence_at_long_wavelengths": 0.671, "birefringence_at_589_nm": 0.582, "abbe_number": null, "onset_of_direct_absorption_at_1_per_μm_eV": 1.52, "onset_above_band_gap_eV": 0.48, "onset_of_direct_absorption_at_10_per_μm_eV": 1.76, "direct_absorption_at_589_nm_per_μm": 25, "efficiency_of_an_ideal_solar_cell_0.5_μm_thick_by_direct_absorption_percent": 20.6}, "structure": {"cell": {"a": 5.679, "c": 20.013}, "sites": [["Cs", "4f", "1/3", "2/3", 0.0496], ["K", "2c", "1/3", "2/3", 0.25], ["K", "4e", 0, 0, 0.1554], ["Au", "2d", "1/3", "2/3", 0.75], ["P", "4f", "1/3", "2/3", 0.6311]], "relaxed_in": "r²SCAN+rVV10", "starting_structure": "a calculated one, made by putting other elements into a structure from the Materials Project or the Crystallography Open Database and relaxing it with the learned potential PET-OMat"}, "ground_state": {"method": "r²SCAN+rVV10", "program": "dft", "energy_above_hull_meV_per_atom": 0, "magnetic_order": "none"}, "notes_on_the_results": {"notes": ["Every transition is moved up by 0.43 eV, which makes the least direct gap 1.23 eV, as in HSE06. The band gap in HSE06 is 1.04 eV, and without phonons nothing is absorbed between the two.", "The transition across r²SCAN+rVV10's least direct gap, at Γ, is forbidden or nearly so: its Kane energy 2|p|²/m is under 0.01 eV. The first transition at that point whose mean Kane energy is 1 eV or more lies 0.87 eV higher.", "The polarisations' onsets lie close together: their spread, from where one reaches 1 per μm to where all do, is 0.06 eV.", "Up to 8 eV, the mean ε₂, smoothed by 0.1 eV, has 6 peaks, of which the lowest in energy and the most prominent are 6.0 at 2.0 eV, 5.9 at 2.8 eV, 5.7 at 3.9 eV and 8.8 at 4.5 eV.", "Light of 589 nm lies above the direct gap, so the index there is the real part of a complex one, which we haven't tested and which can change fast with the wavelength. The mean index doesn't rise from 656 nm to 486, where it is 3.29 and 2.64, so it has no Abbe number.", "Sunlight (AM1.5G) offers 46.0 mA/cm² above the band gap of 1.04 eV, of which a film 500 nm thick on a mirror, with no reflection at its front, absorbs 30.3 by direct transitions. With only the radiative loss of a perfect absorber with that gap, a film's efficiency would be 20.6%.", "Spin–orbit coupling, which is left out, narrows the least direct gap by 0.06 eV, and may move the onsets by as much.", "The remaining notes are on the crystal's structure and ground state.", "At its size, the gap in r²SCAN+rVV10 is typically 20 to 40% too narrow, by our tests, and can be under half the real one."]}, "run_times": {"this_property": ["HSE06 single point with band energies (16 atoms, 50 k-points, bands at 6 k-points): 57 s on 32 vCPUs (Intel Xeon).", "r²SCAN+rVV10 single point with independent-particle optics (16 atoms, 72 k-points, 170 bands, k·p interpolation between the k-points): 2.7 min on 4 vCPUs (Intel Xeon).", "r²SCAN+rVV10 single point with independent-particle optics (16 atoms, 72 k-points, 1 k-point for the optics, 27 empty bands): 71 s on 4 vCPUs (Intel Xeon).", "Together these used 46 vCPU-minutes."]}}